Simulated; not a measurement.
{"formula": "CaScZrIr2", "space_group": "I-4m2", "property": "optical response and colour of a metal", "method": {"name": "r²SCAN", "program": "dft", "known_error": "In our tests on 21 metals, its reflectance near 633 nm missed the measured one by 4 percentage points in the median, but by 19 to 28 in copper, TiN and AuAl₂, and in an earlier test by 38 in VN."}, "notes": ["The spectrum is that of independent particles, without local fields or spin–orbit coupling. The free electrons' damping isn't calculated, but taken as 0.1 eV. The transitions between bands are smeared by 0.1 eV, and their lifetimes, which would smooth peaks and dips, are left out.", "A reflectance is a flat surface's at normal incidence, and the colour is that of its mirror reflection in daylight. They and ε are means over polarisations. The film is free-standing and has that mean ε, and the sunlight is AM1.5G. The sphere is far smaller than the wavelength, and a value for a range is a mean over photon energy. The dip is the lowest clear local minimum from 390 to 750 nm, and its place is only rough.", "The lowest plasmon is taken as the first energy at which ε₁ rises through zero with an ε₂ under 2, or under 5 if that zero is sharp. The strongest peak of energy loss can lie far higher. Over 8 eV ε₁ often grazes zero, so the plasmon can be many eV wide, and another zero could have counted. Its energy hasn't been tested against measurement."], "values": {"unscreened_plasma_energy_of_free_electrons_eV": 3.75, "least_unscreened_plasma_energy_over_polarisations_eV": 3.03, "polarisation_of_plasmon_and_onset": "along c", "lowest_plasmon_eV": 10.81, "interband_onset_eV": null, "reflectance_percent": {"450 nm": 43, "550 nm": 48, "633 nm": 48, "650 nm": 49}, "permittivity_at_633_nm": {"ε1": 3.9, "ε2": 19}, "dip_in_reflectance": {"wavelength_nm": 400, "reflectance_percent": 39}, "interband_ε2": {"0.5 eV": 39, "0.75 eV": 26, "1 eV": 16, "1.25 eV": 16, "1.5 eV": 16, "2 eV": 18, "3 eV": 10, "5 eV": 11}, "colour_CIELAB": {"L*": 74, "a*": -1, "b*": 5, "C*": 5}, "sunlight_absorbed_by_an_opaque_piece_percent": 50, "daylight_through_a_10_nm_film_percent": 27, "width_of_hyperbolic_range_eV": 0.0, "absorption_of_a_small_sphere_in_water_um2_per_um3": {"400 to 700 nm": 15, "700 to 1350 nm": 6.8}, "mean_interband_ε2_from_800_to_2500_nm": 21}, "structure": {"cell": {"a": 4.403, "c": 11.332}, "sites": [["Ca", "2a", 0, 0, 0], ["Sc", "2c", 0, 0.5, 0.25], ["Zr", "2d", 0, 0.5, 0.75], ["Ir", "4e", 0, 0, 0.3869]], "relaxed_in": "r²SCAN", "starting_structure": "a calculated one from the Alexandria database"}, "ground_state": {"method": "r²SCAN", "program": "dft", "energy_above_hull_meV_per_atom": 56, "magnetic_order": "none"}, "notes_on_the_results": {"notes": ["The free electrons' plasma energy is 3.75 eV (3.0 across c and 4.9 along c). The plasmon is given for light polarised along c, where the crystal conducts best. That polarisation's ε₁ first rises through zero at 1.09 eV, but with an ε₂ of 15 that is too damped to count as a plasmon. The lowest zero that is sharp, or has little loss, is the plasmon at 10.81 eV.", "Up to 8 eV, the mean ε₂ of the transitions between bands has local peaks of 40 at 0.5 eV and 13 at 3.6 eV. For light polarised along c, the ε₂ of the transitions between bands is already over 1 at 0.3 eV, the lowest energy that is looked at, so no onset is given. A clear window, in which it stays under 1 just above the plasmon, is looked for only where the plasmon lies under 5 eV.", "At 633 nm, by axis, ε is 3.7 + 14i across c and 4.3 + 29i along c. Depending on the polarisation, it reflects 44% across c and 57% along c, a contrast of 14 points by the unrounded values.", "The absorption of a small sphere of it in water has no strong, clear peak between 0.5 and 5 eV, but rises to 50 μm² per μm³ by 5 eV. The sphere's plasmon needs ε₁ near −3.5 and a small ε₂.", "From 3.93 eV to 4.95 eV, ε₁ is negative for one polarisation and positive for another, and that is the widest of several such stretches. But to count as hyperbolic it has to be larger in size than ε₂ in both, and no such range is 0.05 eV wide. Within that stretch it comes nearest at 4.32 eV, where ε is 3.5 + 11i across c and −4.1 + 11i along c."]}, "run_times": {"this_property": ["r²SCAN single point with independent-particle optics (5 atoms, 576 k-points, 91 bands, k·p interpolation between the k-points): 61 s on 4 vCPUs (AMD EPYC)."]}}